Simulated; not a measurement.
{"formula": "Sc2PdCu2", "space_group": "P4/mbm", "property": "Bader charges", "method": {"name": "r²SCAN, with Bader's analysis of the density", "program": "our DFT code", "known_error": "In our tests on over 100 crystals, our DFT code's and VASP's mean charges of an element differed by 0.01 e in the median, and by about 0.3 e at most, in perchlorates, where our DFT code's match a calculation with all the electrons."}, "notes": ["A Bader charge is not an oxidation state: in a salt it's usually smaller, and in an alloy it also counts how the atoms share the space.", "Our own script averages the atoms' charges, and gives any maximum of the density on a bond between two like atoms of a non-metal or metalloid to those atoms.", "Electrons between the atoms, as in an electride, count as an atom's unless the density has a maximum there."], "caution": "The crystal's structure or ground state is in some doubt; see the notes after the results.", "values": {"mean_charges_e": {"Sc": 1.59, "Pd": -1.1, "Cu": -1.04}, "mean_basin_volumes_Å3": {"Sc": 11.0, "Pd": 24.0, "Cu": 18.3}}, "structure": {"cell": {"a": 6.899, "c": 3.473}, "sites": [["Sc", "4g", 0.1782, 0.6782, 0], ["Pd", "2b", 0, 0, 0.5], ["Cu", "4h", 0.3773, 0.8773, 0.5]], "relaxed_in": "r²SCAN", "starting_structure": "a calculated one from the Alexandria database"}, "ground_state": {"method": "r²SCAN", "program": "our DFT code", "energy_above_hull_meV_per_atom": 97, "magnetic_order": "none"}, "notes_on_the_results": {"notes": ["The remaining notes are on the crystal's structure and ground state.", "Another structure of this formula, one from Alexandria in space group I4/mmm, lies 86 meV per atom below the crystal."]}, "run_times": {"this_property": ["Our DFT code, r²SCAN single point with Bader charges (10 atoms, 500 k-points): 66 s on 4 vCPUs (Intel Xeon)."]}}